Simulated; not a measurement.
{"formula": "AlRhNpO6", "space_group": "P4_2nm", "property": "effective masses", "method": {"name": "r²SCAN without spin–orbit coupling or phonons, as the bare bands' conductivity masses, averaged over each edge's carriers at 300 K", "program": "The DFT code and BoltzTraP2 26.3.1"}, "notes": ["A carrier's mass is the harmonic mean over directions.", "The distance to the next band is the least at one k-point, among the states within 0.1 eV of the edge.", "The masses are averaged over magnetic domains.", "The moments are held in their order, which a real crystal may have lost at 300 K. Another order, even of nearly the same energy, can halve or double a heavy mass.", "In reality an actinide's 5f bands are much changed by spin–orbit coupling and by correlation, which are left out, so the figures for any edge that is made of them are only a rough guide.", "The remaining notes are on the crystal's structure and ground state.", "A partly filled 5f shell has several states in r²SCAN, and a calculation can end in one that is up to 0.1 eV per atom above the lowest, with another gap and another ranking of the magnetic orders.", "The ground state's moments on neptunium are the spins alone, without the orbital moments that spin–orbit coupling brings. The real moments on neptunium, and their order, may be quite different, or they may vanish.", "r²SCAN puts the filled 5f levels of neptunium too high and the empty ones too low, so the real gap may be much wider than r²SCAN's, as it was by 1.5 to 2 eV in our tests of three dioxides.", "r²SCAN can choose the wrong magnetic order, or give one to a crystal that really has none."], "caution": "Some of these results are doubtful; see the notes after them.", "values": {"electron_mass_mₑ": 4.8, "electron_masses_by_direction_mₑ": {"in the ab plane": 4.8, "along c": 5.0}, "electron_density_of_states_mass_mₑ": 4.1, "effective_density_of_conduction_states_at_300_K_per_cm3": 2.1e+20, "distance_to_the_next_conduction_band_of_its_spin_eV": 0.02, "hole_mass_mₑ": 3.6, "hole_masses_by_direction_mₑ": {"in the ab plane": 6.7, "along c": 1.8}, "hole_density_of_states_mass_mₑ": 4.4, "effective_density_of_valence_states_at_300_K_per_cm3": 2.3e+20, "distance_to_the_next_valence_band_of_its_spin_eV": 0.0}, "structure": {"cell": {"a": 4.67, "c": 9.161}, "sites": [["Al", "2a", 0, 0, 0], ["Rh", "2a", 0, 0, 0.3338], ["Np", "2a", 0, 0, 0.6642], ["O", "4c", 0.184, 0.184, 0.1582], ["O", "4c", 0.1931, 0.1931, 0.8425], ["O", "4c", 0.2085, 0.2085, 0.4968]], "relaxed_in": "r²SCAN", "starting_structure": "a calculated one from the Alexandria database"}, "ground_state": {"method": "r²SCAN", "program": "dft", "energy_above_hull_meV_per_atom": 34, "magnetic_order": "antiferromagnetic"}, "notes_on_the_results": {"notes": ["The gap of these bands, 0.94 eV, is well under HSE06's, 2.31, so their edges may be other states than the real ones, or have other shapes.", "The magnetic cell is twice as large as the crystal's primitive cell. That folds the bands, so the next band can be the same one, brought from another wavevector."], "on_the_method": {"known_error": "We have no test on magnets or on bands as narrow as its electrons' and holes', whose masses depend strongly on the functional, and whose real carriers often hop as small polarons."}}, "run_times": {"this_property": ["r²SCAN single point with band energies, 5 runs (36 atoms, 96 k-points, spin-polarised): from 74 s (bands at 53 k-points) to 14 min (bands at 320 k-points) on 16 vCPUs, summing to 50 min.", "BoltzTraP2, band interpolation and Boltzmann transport (36 atoms, 28 bands, 508 irreducible k-points): 12 s on 4 vCPUs (Intel Xeon).", "Together these used 13 vCPU-hours."]}}